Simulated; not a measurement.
{"formula": "Ba3Pt2Zn2As4", "space_group": "P-3m1", "property": "Bader charges", "method": {"name": "r²SCAN+rVV10, with Bader's analysis of the density", "program": "our DFT code", "known_error": "In our tests on over 100 crystals, our DFT code's and VASP's mean charges of an element differed by 0.01 e in the median, and by about 0.3 e at most, in perchlorates, where our DFT code's match a calculation with all the electrons."}, "notes": ["Sites are numbered by element in the order of the structure's list, and are given only where an element's atoms differ by 0.05 e or more.", "A Bader charge is not an oxidation state: in a salt it's usually smaller, and in an alloy it also counts how the atoms share the space.", "Our own script averages the atoms' charges, and gives any maximum of the density on a bond between two like atoms of a non-metal or metalloid to those atoms.", "Electrons between the atoms, as in an electride, count as an atom's unless the density has a maximum there.", "The values leave out spin–orbit coupling."], "values": {"mean_charges_e": {"Ba": 1.32, "Pt": -0.85, "Zn": 0.54, "As": -0.84}, "charges_of_unlike_sites_e": {"As1": -1.19, "As2": -0.49}, "mean_basin_volumes_Å3": {"Ba": 26.2, "Pt": 26.7, "Zn": 16.2, "As": 27.2}}, "structure": {"cell": {"a": 4.292, "c": 17.128}, "sites": [["Ba", "1a", 0, 0, 0], ["Ba", "2c", 0, 0, 0.28], ["Pt", "2d", "1/3", "2/3", 0.1397], ["Zn", "2d", "1/3", "2/3", 0.555], ["As", "2d", "1/3", "2/3", 0.405], ["As", "2d", "1/3", "2/3", 0.8593]], "relaxed_in": "r²SCAN+rVV10", "starting_structure": "a calculated one, made by putting other elements into a structure from the Materials Project or the Crystallography Open Database and relaxing it with the learned potential PET-OMat"}, "ground_state": {"method": "r²SCAN+rVV10", "program": "our DFT code", "energy_above_hull_meV_per_atom": 39, "magnetic_order": "none"}, "run_times": {"this_property": ["Our DFT code, r²SCAN+rVV10 single point with Bader charges (11 atoms, 441 k-points): 17 s on 16 vCPUs (AMD EPYC)."]}}